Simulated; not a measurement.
{"formula": "Eu", "space_group": "Im-3m", "property": "the elastic constants, and the bulk, shear and Young's moduli", "method": {"name": "small strains, starting from the crystal as relaxed in optB86b-vdW", "program": "VASP 6.6.1", "run_in": "optB86b-vdW", "as_run": ["VASP strained the relaxed crystal, in optB86b-vdW."], "in_general": "The cell is strained slightly along each independent direction, its atoms are relaxed, and the elastic constants are read from the stresses, in the ground state's own method and magnetic order. The moduli are Hill's means for a dense polycrystal at 0 K. They say how a perfect crystal gives at first, and nothing of when it yields or breaks. Our DFT code, VASP or ABINIT gives the forces and stresses, and our own scripts fit the constants to them. Outside our DFT code they also relax the atoms, and they correct VASP's stress for its cutoff."}, "notes": ["VASP strained the relaxed crystal, in optB86b-vdW."], "caution": "Some of these results are doubtful; see the notes after them.", "values": {"bulk_modulus_in_GPa": 17, "shear_modulus_in_GPa": 10, "Young's_modulus_in_GPa": 24}, "structure": {"cell": {"a": 4.262}, "sites": [["Eu", "2a", 0, 0, 0]], "relaxed_in": "optB86b-vdW", "starting_structure": "a measured one from the Crystallography Open Database"}, "notes_on_the_results": {"notes": ["Elastic constants in GPa (atoms relaxed under strains of about 2%, averaged over magnetic domains): C₁₁ = 20.8, C₁₂ = 14.6, C₄₄ = 19.5.", "A polycrystal, by Hill's mean: bulk modulus 16.7 GPa, shear modulus 9.6 GPa, Young's modulus 24.2 GPa, Poisson's ratio 0.26. The crystal is so anisotropic that the mean is only a rough guide, since Reuss's and Voigt's bounds put the shear modulus between 6.3 and 13.0 GPa."]}, "run_times": {"this_calculation": ["The learned potential PET-OMat, finite-difference Hessian to precondition DFT's relaxation, 7 runs (4 atoms): 9 to 10 s each on 4 vCPUs (AMD EPYC), summing to 66 s.", "VASP, optB86b-vdW relaxation in a fixed cell for the elastic constants, 7 runs (4 atoms, 2,400 k-points, spin-polarised): from 35 min (2 steps) to 91 min (4 steps) on 16 vCPUs, summing to 7.2 h.", "Together these used 116 vCPU-hours."]}}